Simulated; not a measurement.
{"material": "amorphous SiO₂/largely crystalline HfO₂ with an oxide layer of 75% Te and 25% Dy", "family": "dipole layers between amorphous silica and largely crystalline hafnia", "design": {"dopant": "Te", "codopant": "Dy", "share": 25}, "added_cations_1e14_per_cm2": {"Dy": 1.81, "Te": 5.44}, "method": "Learned potentials made this structure. NEP89 quenched the two films, and PET-MAD relaxed them, and then, with every mass set to 25 u, melted the middle of the stack at 5000 K, held it at 3200 K for 4.5 ps, cooled it to 1400 K in 9 ps and then to 100 K, and relaxed it. r²SCAN in our DFT code at 500 eV (PAW, Γ point, dipole correction) then relaxed it for up to 12 steps, towards 0.12 eV/Å. Atoms tagged 0 stayed where the potentials put them, and those tagged 2 moved as one body. The undoped stacks' and crystalline oxides' values were calculated beforehand in our DFT code, with the same PAW files. A threshold shift is the vacuum step of a blank, which is the same stack with a layer of HfO₂, less this stack's. The learned potential is poor for open 4f shells, so it melted Y in place of Dy, and only the DFT relaxation tells the two apart. There Dy is trivalent, with its 4f electrons held in the core, so their levels are left out of the gap.", "check_against_measurements": "This method missed its check: for six elements, differences between mean shifts were 0.32 V off, where 0.25 was allowed and predicting no change gives 0.44. That supports a large change's direction, and not its size. The other quantities are unchecked. Measured with Dy alone, in other stacks: about −0.25 V from a 1 nm cap, of which an unknown share reached the interface (Van Elshocht et al., Journal of Vacuum Science and Technology B 27, 209, 2009). No measured shift was compared for Te.", "limits": "There is no silicon channel, gate metal or fixed charge, and the layer was put at the interface by hand. The potentials have no explicit long-range electrostatics. PET-MAD's energies favour large dipoles more than r²SCAN's do, so it probably exaggerates differences between layers. The slab's free faces can set its gap. The melt's height is fixed by an assumed volume for each oxide, which the added thickness mostly repeats.", "note": "This is one small glass. Its step scatters from glass to glass by 0.6 to 1.2 V, depending on the layer, so only the mean of many is a prediction. A state's shares are as our DFT code divides it among the atoms, and another division would give other shares.", "caution": "Some of these results are doubtful; see the notes after them.", "zero_of_the_shifts": "The blank only adds HfO₂ to HfO₂, which should shift nothing, yet its vacuum step lies 0.26 ± 0.05 V from that of the stack with no layer, for an unknown cause. So the zero of these shifts is unsure by about that much, and those from the blank were mostly more negative than the measured ones.", "threshold_shift_of_all_cells_V": {"mean": -0.775, "standard_error": 0.076, "cells": 127, "mean_from_the_stack_with_no_layer": -0.503}, "r2SCAN": {"vacuum_step_hafnia_less_silica_eV": -0.307, "slab_gap_eV": 3.238, "highest_filled_state_shares": {"O": 0.95, "Si": 0.0, "Hf": 0.04, "Te": 0.0, "Dy": 0.0}, "lowest_empty_state_shares": {"O": 0.44, "Si": 0.02, "Hf": 0.02, "Te": 0.51, "Dy": 0.01}, "threshold_shift_V": -1.075, "largest_force_left_eV_per_angstrom": 0.079, "dopants": {"Dy": {"effective_coordination_number": 6.78, "oxygen_bond_angstrom": 2.322, "share_of_its_oxygens_on_Si": 0.07, "share_of_its_oxygens_on_Hf": 0.79}, "Te": {"effective_coordination_number": 3.39, "oxygen_bond_angstrom": 1.935, "share_of_its_oxygens_on_Si": 0.42, "share_of_its_oxygens_on_Hf": 0.32}}, "Si_O_Si_bridges": 44, "oxygens_on_one_Si": 8, "O_O_bonds": 0}, "structure_from_the_learned_potentials": {"cell_angstrom": [10.5, 10.5, 30.0], "elements": "O O O O O O O O Si O Si O O O Si O Si O O Si O Si O O Si Si Si O O O Si O O O Si O Si O O O Si O O O O O O O O Si Si Si Si O Si O O O O Si O O Si O Si O Si O O O Si Si Hf O O Hf Hf O O O O Hf O O O O O Hf O Hf O O O O Hf O O Hf O Hf O Hf O O O O O O Hf O O O O Hf Hf Hf O Hf O O Hf O O O Hf O Hf O O O Hf Hf O O Hf O Hf O O O Hf O Hf O Te O Te Te Te O O O O O Te O O O O O O Te Dy O O Dy O", "tags": "00101010110110110010100000011110010101010110100010100010111100111010101121212222121221211112112121121212221122221211212211212212212211211112121111111111111111111111111", "positions_angstrom": [[5.346, 7.885, 5.585], [6.791, 5.822, 5.986], [6.101, 0.634, 10.258], [0.037, 2.566, 6.801], [8.542, 5.578, 12.137], [3.437, 4.273, 8.22], [7.865, 3.073, 12.375], [1.665, 0.792, 5.833], [3.797, 9.016, 11.404], [5.883, 4.669, 12.352], [1.586, 2.216, 6.595], [7.317, 4.623, 10.095], [0.284, 9.245, 10.69], [2.336, 8.826, 7.331], [7.182, 10.251, 9.436], [1.805, 3.155, 10.197], [7.77, 0.373, 6.434], [4.191, 5.452, 5.961], [3.688, 4.052, 13.646], [1.474, 7.513, 7.808], [4.947, 2.135, 12.144], [8.383, 5.905, 6.255], [7.542, 0.557, 8.029], [5.347, 9.317, 7.781], [9.937, 8.491, 6.045], [5.214, 8.133, 8.896], [2.143, 9.734, 5.97], [0.194, 4.023, 12.041], [5.96, 7.391, 14.41], [4.155, 8.158, 10.066], [9.803, 10.404, 11.236], [5.153, 6.782, 7.98], [8.458, 3.424, 8.12], [1.903, 2.285, 12.763], [2.932, 2.97, 9.035], [3.661, 0.093, 11.046], [5.375, 6.476, 6.383], [9.21, 10.354, 15.298], [8.534, 5.994, 7.88], [2.394, 8.347, 11.828], [9.028, 3.075, 6.622], [7.412, 1.857, 16.339], [9.859, 5.084, 9.858], [8.937, 9.77, 6.134], [0.385, 6.713, 11.678], [9.098, 7.178, 5.508], [3.725, 9.862, 5.529], [1.899, 6.135, 7.028], [8.541, 10.392, 10.28], [8.52, 4.809, 8.99], [5.553, 8.935, 14.015], [2.922, 4.879, 6.789], [5.168, 9.394, 6.153], [10.449, 7.977, 7.499], [8.549, 9.513, 14.078], [0.84, 8.941, 5.266], [6.688, 8.66, 9.55], [0.01, 1.378, 11.209], [9.35, 9.979, 12.749], [0.959, 2.671, 11.502], [6.382, 10.398, 5.72], [2.355, 1.893, 7.981], [1.15, 7.9, 10.876], [4.248, 2.334, 9.682], [5.055, 3.447, 13.072], [8.192, 1.866, 5.925], [4.746, 1.288, 10.786], [2.261, 3.598, 5.997], [1.593, 7.337, 9.416], [8.988, 4.465, 5.77], [10.016, 5.378, 11.448], [7.379, 4.488, 11.727], [3.998, 2.426, 24.309], [2.984, 4.534, 16.306], [2.709, 4.179, 24.679], [5.618, 0.71, 19.27], [1.333, 4.178, 23.209], [0.211, 9.428, 22.913], [7.99, 5.921, 22.718], [7.985, 9.423, 22.718], [4.447, 2.574, 18.883], [3.995, 9.426, 24.31], [9.422, 7.706, 20.761], [5.464, 5.927, 22.911], [5.149, 7.676, 24.73], [6.843, 4.084, 21.08], [2.737, 9.426, 22.726], [5.647, 4.244, 19.436], [6.08, 4.157, 17.174], [0.363, 4.133, 19.555], [9.394, 4.176, 20.955], [7.955, 7.675, 24.671], [9.703, 9.42, 18.988], [1.668, 2.466, 19.147], [1.332, 7.679, 23.211], [6.926, 7.687, 21.017], [2.704, 0.676, 24.681], [2.888, 6.179, 17.387], [1.602, 7.599, 20.936], [4.001, 5.926, 24.307], [1.695, 9.508, 19.132], [6.584, 4.178, 23.204], [1.62, 0.702, 21.061], [10.395, 7.679, 24.734], [5.151, 4.177, 24.732], [2.707, 7.679, 24.682], [4.16, 0.687, 20.697], [7.031, 5.769, 19.123], [9.243, 9.426, 24.302], [2.74, 5.93, 22.726], [0.213, 2.429, 22.913], [5.459, 9.428, 22.914], [4.379, 5.805, 18.846], [9.245, 2.427, 24.303], [3.02, 9.408, 20.597], [0.374, 0.685, 19.315], [5.147, 0.678, 24.734], [3.02, 2.434, 20.598], [7.954, 0.679, 24.667], [10.394, 0.677, 24.731], [0.39, 7.772, 19.188], [6.903, 9.645, 19.1], [7.956, 4.18, 24.68], [4.158, 4.195, 20.868], [6.576, 0.678, 23.202], [7.987, 2.435, 22.719], [8.277, 9.416, 20.56], [0.216, 5.929, 22.918], [10.398, 4.176, 24.733], [6.826, 0.835, 21.02], [1.33, 0.678, 23.209], [9.245, 5.925, 24.305], [9.852, 5.876, 19.068], [5.856, 2.884, 14.417], [6.579, 7.678, 23.201], [9.394, 0.68, 20.79], [3.09, 5.948, 20.66], [7.02, 2.513, 18.954], [4.135, 7.685, 20.651], [2.739, 2.424, 22.727], [8.351, 5.989, 20.618], [5.461, 2.428, 22.913], [8.29, 2.416, 20.647], [1.908, 5.529, 19.054], [7.868, 3.44, 17.228], [0.512, 0.78, 17.224], [0.562, 0.517, 15.42], [7.8, 2.365, 14.288], [7.467, 6.852, 15.48], [4.962, 0.635, 17.105], [7.167, 7.872, 16.95], [6.947, 9.813, 13.952], [1.614, 4.16, 21.143], [0.026, 2.228, 14.835], [1.937, 3.422, 14.381], [1.327, 7.377, 17.372], [2.69, 1.979, 15.333], [4.318, 9.534, 18.835], [9.66, 2.511, 19.034], [8.713, 7.921, 14.423], [4.477, 9.579, 15.011], [3.741, 9.622, 16.881], [5.804, 7.672, 18.991], [4.239, 7.746, 17.011], [4.923, 8.841, 12.533], [4.429, 2.76, 16.544], [8.249, 3.989, 15.142]]}, "structure_after_r2SCAN": {"cell_angstrom": [10.5, 10.5, 30.0], "elements": "O O O O O O O O Si O Si O O O Si O Si O O Si O Si O O Si Si Si O O O Si O O O Si O Si O O O Si O O O O O O O O Si Si Si Si O Si O O O O Si O O Si O Si O Si O O O Si Si Hf O O Hf Hf O O O O Hf O O O O O Hf O Hf O O O O Hf O O Hf O Hf O Hf O O O O O O Hf O O O O Hf Hf Hf O Hf O O Hf O O O Hf O Hf O O O Hf Hf O O Hf O Hf O O O Hf O Hf O Te O Te Te Te O O O O O Te O O O O O O Te Dy O O Dy O", "tags": "00101010110110110010100000011110010101010110100010100010111100111010101121212222121221211112112121121212221122221211212211212212212211211112121111111111111111111111111", "positions_angstrom": [[5.346, 7.885, 5.585], [6.791, 5.822, 5.986], [6.13, 0.618, 10.242], [0.037, 2.566, 6.801], [8.58, 5.59, 12.105], [3.437, 4.273, 8.22], [7.911, 3.06, 12.234], [1.665, 0.792, 5.833], [3.855, 9.01, 11.424], [5.95, 4.69, 12.335], [1.586, 2.216, 6.595], [7.303, 4.681, 10.061], [0.394, 9.278, 10.605], [2.336, 8.826, 7.331], [7.217, 10.235, 9.438], [1.806, 3.211, 10.168], [7.77, 0.373, 6.434], [4.191, 5.452, 5.961], [3.775, 4.065, 13.545], [1.474, 7.513, 7.808], [5.052, 2.127, 12.122], [8.383, 5.905, 6.255], [7.542, 0.557, 8.029], [5.347, 9.317, 7.781], [9.937, 8.491, 6.045], [5.214, 8.133, 8.896], [2.143, 9.734, 5.97], [0.239, 4.043, 12.04], [6.157, 7.386, 14.331], [4.163, 8.173, 10.059], [9.899, 10.42, 11.169], [5.153, 6.782, 7.98], [8.458, 3.424, 8.12], [2.001, 2.311, 12.697], [2.932, 2.97, 9.035], [3.709, 0.088, 11.081], [5.375, 6.476, 6.383], [9.435, 10.295, 15.247], [8.534, 5.994, 7.88], [2.446, 8.333, 11.838], [9.028, 3.075, 6.622], [7.749, 1.894, 16.191], [9.871, 5.055, 9.847], [8.937, 9.77, 6.134], [0.407, 6.734, 11.636], [9.098, 7.178, 5.508], [3.725, 9.862, 5.529], [1.899, 6.135, 7.028], [8.592, 10.361, 10.264], [8.52, 4.809, 8.99], [5.743, 8.928, 13.934], [2.922, 4.879, 6.789], [5.168, 9.394, 6.153], [10.449, 7.977, 7.499], [8.75, 9.491, 14.013], [0.84, 8.941, 5.266], [6.708, 8.646, 9.527], [0.069, 1.408, 11.143], [9.537, 10.0, 12.696], [1.002, 2.7, 11.484], [6.382, 10.398, 5.72], [2.355, 1.893, 7.981], [1.21, 7.911, 10.859], [4.235, 2.314, 9.69], [5.154, 3.446, 13.037], [8.192, 1.866, 5.925], [4.783, 1.281, 10.784], [2.261, 3.598, 5.997], [1.636, 7.318, 9.404], [8.988, 4.465, 5.77], [10.052, 5.384, 11.43], [7.42, 4.506, 11.683], [4.515, 2.545, 24.157], [3.337, 4.626, 16.233], [3.226, 4.298, 24.527], [6.09, 0.806, 19.118], [1.85, 4.297, 23.057], [0.728, 9.547, 22.76], [8.508, 6.04, 22.566], [8.502, 9.542, 22.566], [4.926, 2.679, 18.761], [4.512, 9.545, 24.158], [9.916, 7.806, 20.629], [5.981, 6.046, 22.759], [5.666, 7.795, 24.578], [7.342, 4.195, 20.908], [3.254, 9.545, 22.574], [6.117, 4.369, 19.285], [6.483, 4.225, 17.009], [0.841, 4.251, 19.414], [9.896, 4.29, 20.818], [8.472, 7.794, 24.518], [10.18, 9.519, 18.866], [2.165, 2.571, 18.963], [1.849, 7.798, 23.059], [7.425, 7.794, 20.842], [3.221, 0.795, 24.529], [3.309, 6.297, 17.255], [2.108, 7.732, 20.802], [4.518, 6.045, 24.155], [2.182, 9.625, 18.986], [7.101, 4.297, 23.052], [2.12, 0.832, 20.904], [10.912, 7.798, 24.582], [5.668, 4.296, 24.58], [3.224, 7.798, 24.53], [4.657, 0.8, 20.56], [7.509, 5.868, 18.948], [9.76, 9.545, 24.15], [3.258, 6.049, 22.574], [0.73, 2.548, 22.761], [5.976, 9.548, 22.762], [4.846, 5.909, 18.679], [9.762, 2.546, 24.15], [3.511, 9.522, 20.46], [0.84, 0.796, 19.191], [5.664, 0.797, 24.582], [3.504, 2.549, 20.447], [8.471, 0.798, 24.515], [10.911, 0.796, 24.579], [0.872, 7.88, 19.072], [7.382, 9.752, 18.943], [8.474, 4.299, 24.528], [4.657, 4.319, 20.721], [7.094, 0.797, 23.05], [8.504, 2.554, 22.567], [8.758, 9.516, 20.408], [0.733, 6.048, 22.766], [10.915, 4.295, 24.581], [7.314, 0.965, 20.846], [1.847, 0.797, 23.057], [9.762, 6.044, 24.153], [10.321, 5.983, 18.923], [5.996, 2.892, 14.364], [7.096, 7.797, 23.049], [9.882, 0.794, 20.651], [3.59, 6.072, 20.522], [7.509, 2.629, 18.765], [4.636, 7.799, 20.492], [3.256, 2.543, 22.575], [8.829, 6.094, 20.456], [5.978, 2.548, 22.761], [8.779, 2.534, 20.496], [2.364, 5.693, 18.944], [8.247, 3.486, 17.037], [0.821, 0.821, 17.098], [0.778, 0.453, 15.328], [7.929, 2.354, 14.144], [7.693, 6.843, 15.342], [5.314, 0.731, 16.942], [7.479, 7.923, 16.768], [7.151, 9.778, 13.855], [2.117, 4.255, 20.981], [0.251, 2.158, 14.754], [2.092, 3.395, 14.338], [1.755, 7.491, 17.224], [2.952, 2.022, 15.261], [4.789, 9.652, 18.708], [10.143, 2.631, 18.895], [8.928, 7.889, 14.278], [4.692, 9.634, 14.904], [4.078, 9.737, 16.806], [6.266, 7.782, 18.828], [4.633, 7.886, 16.907], [5.047, 8.806, 12.475], [4.703, 2.866, 16.481], [8.472, 3.98, 14.88]]}, "notes_on_the_results": {"known_limit": "Where our DFT code holds a lanthanide's 4f shell in the core, it uses pslibrary's PAW files with an added f projector. That projector was set by agreement with VASP, so a repeat in VASP isn't wholly independent. "}, "run_times": ["melt and quench of 2 cells with the learned potential PET-MAD, 64 runs (167 atoms): 2,079 to 9,464 s each on 4 vCPUs (AMD EPYC, Intel Xeon).", "r²SCAN relaxation in our DFT code, 127 runs (167 atoms): 166 to 764 s each on 16 vCPUs (AMD EPYC, Intel Xeon).", "HSE06 single point in our DFT code, 4 runs (167 atoms): 463 to 773 s each on 16 vCPUs (AMD EPYC)."]}